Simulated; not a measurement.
{"title": "H* + H* → H₂(g), at the two atoms of one dimer (Ge–H and Ge–H) on Ge₀.₈₇₅Sn₀.₁₂₅(001)-2×1, strained to the lattice of Ge (−1.9%)", "sort": "recombinative desorption", "process": "epitaxy on Ge₀.₈₇₅Sn₀.₁₂₅ from the vapour, or its doping, pretreatment or contamination", "equation": "H* + H* → H₂(g)", "surface": "Ge₀.₈₇₅Sn₀.₁₂₅(001)-2×1, strained to the lattice of Ge (−1.9%): rows of dimers, eight to a cell. It is clean but for the reacting site. The site is the two atoms of one dimer (Ge and Ge), which each bear H. In the equation, * marks a group on the surface.", "series": [{"series": "recombinative desorption, as the crystal changes (reaction: H* + H* → H₂(g); face: (001)-2×1; cover of the other sites: none; strain: that of growth on Ge; at the two atoms of one dimer (Ge–H and Ge–H))", "what_changes": "the crystal", "here": "Ge₀.₈₇₅Sn₀.₁₂₅"}, {"series": "recombinative desorption, as the reaction changes (crystal: Ge₀.₈₇₅Sn₀.₁₂₅; face: (001)-2×1; cover of the other sites: none; site: the two atoms of one dimer; strain: that of growth on Ge)", "what_changes": "the reaction", "here": "H* + H* → H₂(g), at the two atoms of one dimer (Ge–H and Ge–H)"}, {"series": "recombinative desorption, as the cover of the other sites changes (reaction: H* + H* → H₂(g); crystal: Ge₀.₈₇₅Sn₀.₁₂₅; face: (001)-2×1; strain: that of growth on Ge; at the two atoms of one dimer (Ge–H and Ge–H))", "what_changes": "the cover of the other sites", "here": "none"}, {"series": "recombinative desorption, as the site changes (reaction: H* + H* → H₂(g); crystal: Ge₀.₈₇₅Sn₀.₁₂₅; face: (001)-2×1; cover of the other sites: none; strain: that of growth on Ge)", "what_changes": "the site", "here": "at the two atoms of one dimer (Ge–H and Ge–H)"}], "method": {"slab": "The slab has 7 atomic layers, and was built, before its strain, at the weighted mean of the r²SCAN+rVV10 lattice constants of Ge and Sn. Its atoms are in one fixed random arrangement, apart from the site's, and other arrangements would give other values. Its lowest two layers are held, as is the underside's ending of H. The top's reconstruction and cover were chosen, and weren't tested against others. For this record DFT relaxed all but the 64 held atoms of the slab's 146 (Sn₁₃Ge₉₉H₃₄), in a periodic cell of 16.00 by 16.00 Å at 90° (2.56 nm²) that is 25 Å high.", "dft": "Plane-wave PAW DFT in our DFT code, with a cutoff of 510 eV (around which the plane waves fade out), the single k-point (0.25, 0.25), Gaussian smearing of 0.02 eV and a dipole correction. Each gas is one molecule in a box, at the same cutoff. Structures were converged on r²SCAN+rVV10's own forces, to 0.03 eV/Å unless a doubt says otherwise, by our optimiser, in which a learned potential only chooses the next point. Each energy is then a single point with a search for lower electronic states, magnetic ones included. The values in HSE06-D3(BJ), rev-vdW-DF2 and RPBE are such single points on r²SCAN+rVV10's structures, and not those methods' own minima or saddles. RPBE has no dispersion term, so can put a state that dispersion binds, as it does a large adsorbed molecule, far too high.", "search": "Paths were searched with the potential PET-MAD (PET-MAD-S 1.6, learned from r²SCAN without spin), with D3(BJ) added. From 3 choices of reacting atoms it relaxed 189 poses with the bonds half made, tried to climb from 3 of them to saddles, and drove the bonds from 20 other starts, and found 23 paths, repeats included. 3 of the lowest paths were then tried in DFT. The record gives one that runs downhill from the gas if there is one, and otherwise the lowest, preferring those without side reactions. Each saddle has a negative curvature in DFT, and was followed down on both sides. A lower path, or another reaction altogether, may exist.", "zero_point_terms": "They are harmonic, from the vibrations of 8 atoms at and around the reacting bonds, with all the others held. Each is for r²SCAN+rVV10's own states, and needn't suit a method whose value is between others."}, "known_errors": ["This sort of step missed our check against measurements. Against 6 measured barriers to the desorption of H₂ from Si, Ge and diamond, and of HCl and HBr from Ge, with zero-point terms added and the lowest of our mechanisms for each, r²SCAN+rVV10 was off by 0.33 eV on average (15% of their mean size), and too high in 4. On the same structures the error was 0.34 eV (15%) in HSE06-D3(BJ), 0.43 eV (19%) in rev-vdW-DF2, 0.49 eV (21%) in RPBE. Of 8 differences over 0.3 eV between those cases, r²SCAN+rVV10 had the right sign in 8, and was off by 0.63 eV (39%) on average. Most of the references rest on desorption peaks with an assumed prefactor, and are uncertain by about 15%. The largest misses, on diamond, are each for one mechanism. ", "In 94 random steps of this kind, a second search with two to four times the tries found a path more than 0.1 eV lower, or one with no barrier, in 6, where barriers averaged 1.0 eV. Six slower ones hadn't ended, and neither search can find a mechanism that wasn't among its routes.", "On our structures, mostly of non-metals, VASP's single points repeated 133 of r²SCAN+rVV10's barriers to 0.008 eV on average (1% of their mean size), and 159 reaction energies to 0.012 eV (1%). A finer k-mesh moved such values by under 0.01 eV on average (under 1%), and by 0.17 eV at most.", "Energies are electronic ones, extrapolated to no smearing, with no zero-point, thermal or entropy terms and no spin–orbit coupling. They hold for this slab and coverage, and the slab's size wasn't varied for this case."], "doubts": ["Some of these results are doubtful; see the notes after them."], "reacting_bonds": {"site_and_mechanism": "the two groups join and leave", "bonds_to_form": ["H145–H146"], "bonds_to_break": ["Ge11–H145", "Ge12–H146"], "pairs_that_the_search_drew_together": ["Ge12–H145"]}, "outcome": "One saddle was found on the path.", "values": [{"quantity": "barrier", "definition": "The energy of the saddle less that of the surface before the step. The path itself starts 0.81 eV above the latter, and no barrier between those two was calculated.", "eV": {"r²SCAN+rVV10": 1.95, "HSE06-D3(BJ)": 1.95, "rev-vdW-DF2": 1.67, "RPBE": 1.71}, "agreement": "The slab's 3 methods with dispersion span 0.28 eV, or 14% of r²SCAN+rVV10's value.", "zero_point_term_to_add_eV": {"r²SCAN+rVV10": -0.11}}, {"quantity": "reverse barrier", "definition": "The energy of the saddle less that of the path's end.", "eV": {"r²SCAN+rVV10": 0.8, "HSE06-D3(BJ)": 0.88, "rev-vdW-DF2": 0.95, "RPBE": 1.03}, "agreement": "The slab's 3 methods with dispersion span 0.15 eV, or 19% of r²SCAN+rVV10's value.", "zero_point_term_to_add_eV": {"r²SCAN+rVV10": -0.02}}, {"quantity": "reaction energy", "definition": "The energy of the products apart less that of the surface before the step. It's negative where the step releases energy. The surface after is the lowest of 3 relaxed forms.", "eV": {"r²SCAN+rVV10": 1.2, "HSE06-D3(BJ)": 1.16, "rev-vdW-DF2": 0.77, "RPBE": 0.64}, "agreement": "The slab's 3 methods with dispersion agree on the sign, and span 0.43 eV, or 36% of r²SCAN+rVV10's value. RPBE, without dispersion, has the same sign as r²SCAN+rVV10.", "zero_point_term_to_add_eV": {"r²SCAN+rVV10": -0.13}}, {"quantity": "reaction energy before anything leaves", "definition": "The energy of the path's end less that of the surface before the step.", "eV": {"r²SCAN+rVV10": 1.14, "HSE06-D3(BJ)": 1.07, "rev-vdW-DF2": 0.72, "RPBE": 0.67}, "agreement": "The slab's 3 methods with dispersion agree on the sign, and span 0.42 eV, or 37% of r²SCAN+rVV10's value. RPBE, without dispersion, has the same sign as r²SCAN+rVV10.", "zero_point_term_to_add_eV": {"r²SCAN+rVV10": -0.09}}, {"quantity": "desorption energy of what leaves", "definition": "The energy of the products apart less that of the path's end. It includes the surface's relaxation afterwards, and no barrier to it was searched for.", "eV": {"r²SCAN+rVV10": 0.06, "HSE06-D3(BJ)": 0.09, "rev-vdW-DF2": 0.05, "RPBE": -0.03}, "agreement": "The slab's 3 methods with dispersion agree on the sign, and span 0.04 eV.", "zero_point_term_to_add_eV": {"r²SCAN+rVV10": -0.04}}], "rate_constants": {"about": "log₁₀ of rates in s⁻¹ over one saddle at one site, by harmonic transition-state theory. Each takes its method's energies, and r²SCAN+rVV10's quantum vibrations of the atoms that the zero-point terms cover, with those under 50 cm⁻¹ raised to that. The spread is that of the methods with dispersion. It isn't the whole error, since tunnelling, other paths, anharmonic motion and the other atoms' entropy are left out. None is given where a barrier is too low for the theory, or from a molecule that the method binds by under 3kT. They haven't been checked against measurements, and aren't rates of growth or etching.", "tables": [{"of": "From the surface before the step over the saddle.", "rates": [{"celsius": 300, "log10_per_second": {"r²SCAN+rVV10": -2.8, "HSE06-D3(BJ)": -2.8, "rev-vdW-DF2": -0.3, "RPBE": -0.7}, "spread_in_decades": 2.5}, {"celsius": 400, "log10_per_second": {"r²SCAN+rVV10": -0.3, "HSE06-D3(BJ)": -0.3, "rev-vdW-DF2": 1.8, "RPBE": 1.5}, "spread_in_decades": 2.1}, {"celsius": 500, "log10_per_second": {"r²SCAN+rVV10": 1.5, "HSE06-D3(BJ)": 1.5, "rev-vdW-DF2": 3.3, "RPBE": 3.1}, "spread_in_decades": 1.8}]}]}, "states": {"about": "All of these are r²SCAN+rVV10's, unless a key names another method. An atom's number is its place in the cell, and a bonded neighbour is any atom within about 1.3 times the sum of the covalent radii, which at a saddle can be a mere contact. Energies count from the surface before the step, with any arriving gas far away. An imaginary wavenumber is from DFT's curvature along a direction that the optimiser's model gave, so its size is a lower limit. Stiff vibrations are the harmonic ones above 1300 cm⁻¹, of the atoms around the reacting bonds alone. Bader's charges are left out where their basins were doubtful, and on a slab with covalent bonds between like atoms, where their signs can mislead. Löwdin's are on another scale, and are too positive by the electrons that their orbitals miss, as their mean shows. A slab's gap and edges are those of the whole thin slab at its k-points, surface states and underside included, so they aren't the material's own. Those points omit Γ, so they can overstate even the slab's gap, and serve only to compare states. Where a molecule has no bound empty level, its LUMO is a state of its box. The dipole is the whole cell's, and is positive where its positive end is on top.", "in_order": [{"state": "the surface before the step", "is": "a minimum", "energy_eV": 0.0, "lengths_Å": {"H145–H146": 3.56, "Ge11–H145": 1.54, "Ge12–H146": 1.54, "Ge12–H145": 3.29}, "stiff_vibrations_per_cm": [2050, 2058], "bonded_neighbours_Å": {"Ge11": "H145 1.54, Ge27 2.43, Ge12 2.48, Sn23 2.62", "Ge12": "H146 1.54, Ge24 2.45, Ge28 2.47, Ge11 2.48", "H145": "Ge11 1.54", "H146": "Ge12 1.54"}, "loewdin_charges_e": {"Ge11": 0.03, "Ge12": 0.12, "H145": -0.01, "H146": -0.01, "mean of all atoms": 0.03}, "gap_eV": {"r²SCAN+rVV10": 0.67, "HSE06-D3(BJ)": 1.02}, "band_edges_from_the_vacuum_eV": {"r²SCAN+rVV10": {"highest_filled": -5.0, "lowest_empty": -4.33}, "HSE06-D3(BJ)": {"highest_filled": -5.1, "lowest_empty": -4.08}}, "dipole_e_Å": 0.03}, {"state": "the path's start", "is": "a minimum", "energy_eV": 0.81, "lengths_Å": {"H145–H146": 2.4, "Ge11–H145": 1.54, "Ge12–H146": 1.77, "Ge12–H145": 4.05}, "other_bonds_since_the_reactants": "Ge11–H146 formed, and Ge11–Ge12 parted"}, {"state": "the saddle", "is": "a saddle", "energy_eV": 1.95, "lengths_Å": {"H145–H146": 1.1, "Ge11–H145": 1.69, "Ge12–H146": 1.96, "Ge12–H145": 3.01}, "angles_deg": {"Ge11–H145–H146": 77, "Ge12–H146–H145": 158}, "imaginary_wavenumber_per_cm": 1174, "stiff_vibrations_per_cm": [1635], "bonded_neighbours_Å": {"Ge11": "H145 1.69, H146 1.79, Ge27 2.42, Ge12 2.68, Sn23 2.63", "Ge12": "H146 1.96, Ge24 2.51, Ge28 2.51, Ge11 2.68", "H145": "Ge11 1.69", "H146": "Ge11 1.79, Ge12 1.96"}, "loewdin_charges_e": {"Ge11": 0.06, "Ge12": -0.1, "H145": 0.03, "H146": 0.13, "mean of all atoms": 0.03}, "gap_eV": {"r²SCAN+rVV10": 0.68, "HSE06-D3(BJ)": 1.04}, "dipole_e_Å": 0.04}, {"state": "the path's end", "is": "a minimum", "energy_eV": 1.14, "lengths_Å": {"H145–H146": 0.75, "Ge11–H145": 2.99, "Ge12–H146": 3.82, "Ge12–H145": 4.3}, "stiff_vibrations_per_cm": [4367], "bonded_neighbours_Å": {"Ge11": "Ge27 2.41, Ge12 2.52, Sn23 2.60", "Ge12": "Ge11 2.52, Ge24 2.52, Ge28 2.54", "H145": "H146 0.75", "H146": "H145 0.75"}, "loewdin_charges_e": {"Ge11": 0.14, "Ge12": -0.08, "H145": 0.04, "H146": 0.04, "mean of all atoms": 0.03}, "gap_eV": {"r²SCAN+rVV10": 0.67, "HSE06-D3(BJ)": 1.02}, "dipole_e_Å": 0.04}, {"state": "the surface after the step", "is": "a minimum", "bonded_neighbours_Å": {"Ge11": "Ge27 2.41, Ge12 2.51, Sn23 2.60", "Ge12": "Ge11 2.51, Ge24 2.52, Ge28 2.54"}, "loewdin_charges_e": {"Ge11": 0.13, "Ge12": -0.07, "mean of all atoms": 0.03}, "gap_eV": {"r²SCAN+rVV10": 0.66, "HSE06-D3(BJ)": 1.02}, "band_edges_from_the_vacuum_eV": {"r²SCAN+rVV10": {"highest_filled": -5.02, "lowest_empty": -4.35}, "HSE06-D3(BJ)": {"highest_filled": -5.11, "lowest_empty": -4.09}}, "dipole_e_Å": 0.01}, {"state": "the leaving gas", "is": "a molecule of H₂", "lengths_Å": {"H145–H146": 0.74}, "stiff_vibrations_per_cm": [4430], "bonded_neighbours_Å": {"H145": "H146 0.74", "H146": "H145 0.74"}, "loewdin_charges_e": {"H145": 0.04, "H146": 0.04, "mean of all atoms": 0.04}, "homo_lumo_gap_eV": {"r²SCAN+rVV10": 10.91, "HSE06-D3(BJ)": 11.49}}]}, "structures": {"about": "Positions in Å of the reacting groups and the atoms that hold them, with the vacuum along +z. The slab is periodic in its plane, so two bonded atoms may be printed a cell apart. The minima and saddles are r²SCAN+rVV10's.", "the path's start": "Ge11 8.37 8.27 15.82; Ge12 11.78 8.11 16.23; Sn23 8.03 5.96 14.66; Ge24 11.88 6.11 14.70; Ge27 8.26 10.28 14.50; Ge28 11.99 9.96 14.51; H145 7.88 8.45 17.28; H146 10.01 8.15 16.20", "the saddle": "Ge11 8.88 8.21 15.53; Ge12 11.49 8.12 16.14; Sn23 8.04 5.88 14.65; Ge24 11.84 6.09 14.71; Ge27 8.29 10.32 14.49; Ge28 11.98 9.97 14.51; H145 8.69 8.38 17.21; H146 9.78 8.33 17.08", "the path's end": "Ge11 9.12 8.16 15.43; Ge12 11.51 8.12 16.22; Sn23 8.00 5.92 14.70; Ge24 11.89 6.12 14.73; Ge27 8.28 10.22 14.50; Ge28 12.01 9.94 14.52; H145 7.63 8.72 17.96; H146 8.32 8.75 18.23"}, "notes_on_the_results": {"doubts": ["As relaxed, the path's start differs from the surface as it was built and described: it has lost 1 Ge–Ge bond.", "The path's start lies 0.81 eV above the surface before the step. No path up to it was converged, so a higher saddle may lie there.", "By the path's start, Ge11–Ge12 parted too. The equation doesn't show that, and the energies include it."]}, "run_times": ["relaxations with the learned potential PET-MAD and D3(BJ) (146 atoms): 34 s on 8 vCPUs (Intel Xeon).", "r²SCAN+rVV10 relaxation in our DFT code, with the learned potential PET-MAD choosing the steps, 6 runs (144 to 146 atoms): 78 to 313 s each on 16 vCPUs (AMD EPYC).", "r²SCAN+rVV10 single point in our DFT code, with a search for lower electronic states, 10 runs (144 to 146 atoms): 200 to 928 s each on 16 vCPUs (AMD EPYC, Intel Xeon).", "search for the step's paths with the learned potential PET-MAD and D3(BJ) (146 atoms): 1,028 s on 16 vCPUs (Intel Xeon).", "r²SCAN+rVV10 search for saddles and their ends in our DFT code, with the learned potential PET-MAD choosing the steps (146 atoms): 4,930 s on 16 vCPUs (AMD EPYC).", "r²SCAN+rVV10 relaxation of a molecule in our DFT code, with the learned potential PET-MAD choosing the steps (2 atoms): 38 s on 8 vCPUs (Intel Xeon).", "r²SCAN+rVV10 single point of a molecule in our DFT code, with a search for lower electronic states (2 atoms): 46 s on 8 vCPUs (Intel Xeon).", "rev-vdW-DF2 single point of a molecule in our DFT code, with a search for lower electronic states (2 atoms): 9 s on 8 vCPUs (AMD EPYC).", "RPBE single point of a molecule in our DFT code, with a search for lower electronic states (2 atoms): 5 s on 8 vCPUs (AMD EPYC).", "HSE06-D3(BJ) single point of a molecule in our DFT code, with a search for lower electronic states (2 atoms): 8 s on 8 vCPUs (AMD EPYC).", "rev-vdW-DF2 single point in our DFT code, with a search for lower electronic states (146 atoms): 324 s on 16 vCPUs (Intel Xeon).", "RPBE single point in our DFT code, with a search for lower electronic states (146 atoms): 190 s on 16 vCPUs (Intel Xeon).", "a run of our DFT code that needed more memory, 2 runs (144 to 146 atoms): 486 to 821 s each on 16 vCPUs (AMD EPYC, Intel Xeon).", "HSE06-D3(BJ) single point in our DFT code, with a search for lower electronic states (146 atoms): 1,195 s on 32 vCPUs (Intel Xeon).", "rev-vdW-DF2 single points on 3 structures in our DFT code, with a search for lower electronic states (146 atoms): 681 s on 16 vCPUs (Intel Xeon).", "RPBE single points on 3 structures in our DFT code, with a search for lower electronic states (146 atoms): 880 s on 16 vCPUs (Intel Xeon).", "HSE06-D3(BJ) single points on 3 structures in our DFT code, with a search for lower electronic states (146 atoms): 4,212 s on 32 vCPUs (Intel Xeon).", "r²SCAN+rVV10 force constants by finite differences in our DFT code, 4 runs (144 to 146 atoms): 1,236 to 3,707 s each on 16 vCPUs (AMD EPYC, Intel Xeon, Intel Xeon 6975P-C).", "r²SCAN+rVV10 force constants by finite differences in our DFT code (2 atoms): 18 s on 8 vCPUs (AMD EPYC)."]}